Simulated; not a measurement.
{"film": "amorphous Ga–Zn oxide (Ga:Zn = 5:1)", "defect": "one added H", "series": "Added H atoms in amorphous Ga–Zn oxide (Ga:Zn = 5:1), from site to site", "method": "Plane-wave PAW DFT in our DFT code, at the one k-point (¼, ¼, ¼) and at the film's own fixed lattice. r²SCAN found the structures, with the middle of a smooth cutoff at 330 eV in the searches and then at 540 eV. HSE06, DD-PBE0 and HISS are single points at those structures, at 510 eV. DD-PBE0 has 1/ε∞ = 0.309 of exact exchange, by the film's calculated ε∞, and HISS is a double range-separated hybrid. An even number of electrons was relaxed without spin, and then tested for a lower magnetic state in r²SCAN, but in the hybrids only at saddles with a narrow gap. \"HSE06, relaxed\" is no single point, but has each structure converged again in HSE06. At each charge DFT relaxed starting structures about the site, and for a full shell that stayed there a learned potential proposed more. The lowest form at the site was taken, which needn't be the lowest in the cell. Where hops were searched, it then settled, step by step, into any lower minimum that it reaches with its electrons kept, either over less than 0.2 eV or, if that minimum is no hop away, by a way no higher than its lowest hop. Values are for the settled form unless they say otherwise. H was searched throughout one sphere, of radius 3.5 Å about an O, so its forms lie at different places. At +1 it's a hydroxyl. At −1 it was searched as H⁻ on metal, and separately as a hydroxyl beside two electrons that metals trap within 4.2 Å of the H, and a level takes the lower of those in each method unless it says otherwise. That second search mostly began by drawing two metals together as the O between them made way. It had no learned potential, hops or settling, so how fast its form arises is unknown, and charge 0 wasn't started from it. A formation energy has the Fermi level at the conduction edge, counts O from ½O₂ and H from ½H₂ at rest, and has Kumagai and Oba's correction for a charge's images. A level (q/q′) is the Fermi level at which those charges tie. Levels are counted from the same method's conduction edge in the perfect cell, with its atoms at rest, so a negative one is in the gap and a positive one in the band. That edge is at Γ, from a 2×2×2 mesh. Electrons that spread over more than a quarter of the atoms are the band's, and give no value. Atoms' shares and charges, lengths and harmonic wavenumbers are r²SCAN's. A free energy adds the ideal gas and three modes for each atom that comes or goes, and no other change in the film's vibrations or edges. To see whether the glass itself had relaxed, each full shell's form was undone, with any missing O put back in the best of up to 25 holes. A form one hop away wasn't, and may include such a gain. It's the end of one of the lowest few hops, and others may end lower. In, Ga and Zn count as bonded to O within 2.65, 2.35 and 2.5 Å, and to H within 2.45, 2.2 and 2.25. A bond to O is broken or made if it passes that by 0.15 Å on both sides. Coordinates are in Å from the O, the vacant site, the H or the middle of two H.", "film's_making": "The film is modelled by 8 cubic, periodic and stoichiometric cells of 174 atoms, with no surface and no hydrogen of their own. A learned potential cooled each from a melt, at 10 K/ps from 1,900 to 700 K, at no pressure. r²SCAN relaxed the cells to zero pressure, though a cube keeps a shear stress of about 1 GPa, and aged them: it put a vacancy (neutral, and +2) or a proton at each O, or a hydride beside each metal atom, relaxed, undid that and relaxed again, and kept any form that was over 0.04 eV lower with no O–O or metal–metal bond. A wider search can still find lower ones. A sputtered or ALD film isn't made so, and its structure may differ.", "known_errors": "At 34 sites r²SCAN's search was repeated with twice the effort and another seed. Of their 60 forms, 49 kept their energy within 0.05 eV. Seven came out lower, by up to 0.4 eV (about 30% of r²SCAN's gap), and four higher, by up to 0.75. Forms in five compositions were relaxed again in cells eight times as large, in r²SCAN at the lower cutoff and with no new search. Some bare vacancies then gave their electrons to the band, and fell by 0.4 to 1.5 eV (30% of r²SCAN's gap or more), so the small cell can hold forms that a film wouldn't. They were all three neutral ones whose filled level lay within 0.3 eV of the conduction edge, three of 13 from there to 0.7, and seven of nine at +1 within 0.6, but none of 13 deeper forms. With electrons kept at the defect, 39 levels moved by 0.05 eV (root mean square; 4% of that gap), and 81 formation energies by 0.06, but 20 others, in which more than five atoms move over 0.5 Å, by 0.18 (15%). At the same structures, 16 r²SCAN levels differed in VASP by 0.04 eV, and 40 formation energies by 0.07 (root mean squares; 3 and 5% of the gap). From each method's conduction edge, 29 levels lay on average 0.57 eV higher in r²SCAN than in the RPA with G₀W₀'s edge, and 0.40 higher in HSE06 (19 and 14% of G₀W₀'s gap). DD-PBE0's and HISS's differed from the RPA's by 2 and 5% of it (root mean squares), though their gaps are 17% wider. Those tests were made before the hydroxyl was searched at −1. With about twice the starts its energy stayed within 0.05 eV at 17 of 24 sites, fell at six, by up to 0.3 eV (about 25% of r²SCAN's gap), and rose at one, by 0.4. A site then also starts from the whole cell's other minima, which lowered about one in eight, by a median of 0.3 eV and up to 1.2. Others may be missed by as much. In cells eight times as large, 20 forms with two electrons trapped beside one H were relaxed again too. Five of the nine whose filled level lay over r²SCAN's conduction edge or within 0.3 eV of it gave them to the band, but none of 11 deeper ones. With their electrons kept, their levels moved by 0.05 eV (root mean square; 3% of r²SCAN's gap). With the hydroxyl, 13 r²SCAN levels differed in VASP by 0.02 eV (2% of the gap), and 11 lay on average 0.57 eV over the RPA's, HSE06's 0.36 over, DD-PBE0's 0.04 under and HISS's 0.06 over (19, 12, 1 and 2% of G₀W₀'s gap). The correction for images puts its whole charge at the H, which by a model of two point charges lowers its level by about 0.02 eV.", "lab_check": "We found no measured thermodynamic level or formation energy of this defect in an amorphous film, so those and their trends with composition are unchecked. r²SCAN and HSE06 make H a shallow donor in crystalline ZnO, In₂O₃ and β-Ga₂O₃, as H or muonium is observed to be, while DD-PBE0 and HISS put its (+1/−1) level 0.3 eV under β-Ga₂O₃'s conduction edge. In dense amorphous InGaZnO₄ each method makes the lowest H⁺ stabler than the lowest H⁻ up to the conduction edge, in all eight cells, and in HSE06 no neutral atom was stable at any of 58 sites, as measured carriers and muons imply. A hydroxyl beside two trapped electrons, which was searched after that check, is stabler than the cell's lowest H⁺ at the edge in one of them in DD-PBE0 and HISS, and in none in r²SCAN or HSE06. With no bar set, H⁻'s filled level there (at the 50 or so sites where it stood out from the valence band) was on average 27% shallower in HSE06 than a measured state that grows with H but may be OH's, and 3 to 6% deeper in HISS and DD-PBE0. Five of hydrogen's harmonic wavenumbers in crystalline ZnO and In₂O₃ were 5.3% from measured ones in r²SCAN (root mean square, with the stretches' anharmonicity taken out), which just misses our bar of 5%. HSE06's gap of amorphous InGaZnO₄ is 21% under measured ones, and DD-PBE0's and HISS's are 8 to 9% over.", "cell": {"atoms": "Ga60 Zn12 O102", "side_Å": 12.8, "film's_density_g/cm³": 5.2}, "site": "cell 8, site 133, an O that was chosen at random, apart from its cell's others", "cell's_gap_eV": {"r²SCAN": 2.38, "HSE06": 3.63, "DD-PBE0": 4.95, "HISS": 4.63, "HSE06, relaxed": 3.66}, "calculated_static_permittivity_in_the_correction": 11.0, "charges": [{"charge": "+1", "starting_structures": "60, of which 14 went to another place or bonding", "hydrogen_is": "a hydroxyl", "hydrogen": [{"nearest_O_Å": 1.008, "next_O_Å": 1.54, "between_those_O_Å": 2.55, "nearest_O's_metals": "Zn at 1.88 Å (4 O), Ga at 1.89 Å (4 O)", "Bader_charge_e": 0.64}], "from_the_chosen_site_Å": 3.2, "film's_change": {"furthest_move": "O by 1.51 Å", "move_over_0.5_Å": "4 O and 2 Ga", "bonds_broken": "2 Ga–O and 2 Zn–O", "bonds_made": "1 Ga–O and 1 Zn–O"}, "atoms_within_3.5_Å_xyz": "H 0.00 0.00 0.00; O -0.30 0.12 0.95; O 0.57 -0.09 -1.43; Zn -1.93 -0.84 1.00; Ga 1.25 0.51 1.96; Ga 2.25 0.58 -1.06; O 2.40 1.22 0.69; Zn -0.45 1.58 -2.24; O -1.93 1.86 -0.88; Ga 0.28 -1.31 -2.81; O 1.24 2.42 -1.74; O 1.38 -1.31 2.63; O -0.58 -2.67 -1.76; O 0.09 3.17 1.01", "H's_wavenumbers_cm⁻¹": [2837, 1384, 872], "formation_energy_eV": {"r²SCAN": -0.33, "HSE06": -0.06, "DD-PBE0": 0.51, "HISS": 0.38, "HSE06, relaxed": -0.05}, "of_which_the_images'_correction_in_r²SCAN_eV": 0.12}, {"charge": "0", "searched_without": "any start from the hydroxyl beside trapped electrons, which with one electron may be a form too, and the lowest", "starting_structures": "2, of which 1 gave electrons to the conduction band", "hydrogen_is": "H on metal", "hydrogen": [{"nearest_O_Å": 1.878, "its_metals": "Ga at 2.02 Å (4 O)", "Bader_charge_e": -0.03}], "from_the_chosen_site_Å": 2.15, "film's_change": {"furthest_move": "O by 0.67 Å", "move_over_0.5_Å": "3 O", "bonds_broken": "1 Ga–O and 1 Zn–O", "bonds_made": "1 Zn–O"}, "formation_energy_eV": {"r²SCAN": 2.46, "HSE06": 2.65, "DD-PBE0": 2.68, "HISS": 2.73, "HSE06, relaxed": 2.64}}, {"charge": "−1", "searched_as": "H⁻ on metal", "starting_structures": "45, of which 7 went to another place or bonding and 2 gave electrons to the conduction band", "hydrogen_is": "H on metal", "hydrogen": [{"nearest_O_Å": 2.239, "its_metals": "Ga at 1.66 Å (4 O), Ga at 1.87 Å (4 O)", "Bader_charge_e": -0.48}], "from_the_chosen_site_Å": 1.99, "film's_change": {"furthest_move": "O by 0.68 Å", "move_over_0.5_Å": "3 O and 1 Ga", "bonds_broken": "1 Ga–O and 1 Zn–O", "bonds_made": "1 Zn–O"}, "atoms_within_3.5_Å_xyz": "H 0.00 0.00 0.00; Ga 0.84 0.39 1.38; Ga -0.46 -1.80 0.21; O -0.38 -1.43 -1.68; O 0.95 -1.53 1.51; O -0.80 1.46 1.70; O 2.32 1.17 0.53; Ga 0.72 -0.25 -2.55; O -1.93 -1.37 1.35; O 1.12 1.46 -2.03; Ga -2.32 0.50 2.24; Ga -0.93 3.13 0.83", "H's_wavenumbers_cm⁻¹": [1666, 1103, 771], "highest_filled_Kohn–Sham_level_with_over_8%_on_H,_where_near_or_over_the_valence_edge_eV": {"r²SCAN": -1.87, "HSE06": -2.82, "DD-PBE0": -4.06, "HISS": -3.66, "HSE06, relaxed": -2.77}, "formation_energy_eV": {"r²SCAN": 1.13, "HSE06": 0.97, "DD-PBE0": 0.46, "HISS": 0.69, "HSE06, relaxed": 0.94}, "of_which_the_images'_correction_in_r²SCAN_eV": 0.13, "a_lower_form_one_hop_away": {"hop": "H moves among the metals", "barrier_in_r²SCAN_eV": 0.38, "formation_energy_eV": {"r²SCAN": 0.96, "HSE06": 0.76, "DD-PBE0": 0.16, "HISS": 0.19, "HSE06, relaxed": 0.73}}, "to_add_for_a_free_energy_eV": {"for its H, against 0.05 bar of H₂": {"100 °C": 0.34}}}, {"charge": "−1", "searched_as": "a hydroxyl beside two trapped electrons", "starting_structures": "87, of which 28 went to another place or bonding, 4 gave electrons to the conduction band and 2 trapped their charge elsewhere in the film, but the structure given came from a search of the whole cell, whose runs are in that one's record", "hydrogen_is": "a hydroxyl", "hydrogen": [{"nearest_O_Å": 0.977, "next_O_Å": 1.81, "between_those_O_Å": 2.75, "nearest_O's_metals": "Ga at 1.91 Å (5 O), Zn at 1.91 Å (4 O)", "Bader_charge_e": 0.61}], "trapped_electrons": {"of_the_highest_filled_level": "Ga with 3 O has 25% (and gains 0.85 e), Ga with 4 O has 14% (and gains 0.40 e)", "closest_of_those_metals": "Ga–Ga at 2.47 Å, against 4.77 in the perfect film"}, "from_the_chosen_site_Å": 3.49, "film's_change": {"furthest_move": "Ga by 1.42 Å", "move_over_0.5_Å": "2 Ga and 2 O", "bonds_broken": "2 Ga–O and 1 Zn–O", "bonds_made": "1 Zn–O"}, "atoms_within_3.5_Å_xyz": "H 0.00 0.00 0.00; O 0.14 -0.95 0.20; O 0.31 1.78 -0.11; Ga 1.86 -0.81 1.01; Zn -1.44 -1.92 -0.24; O -1.68 0.19 -1.83; Ga -1.49 1.93 -0.75; O 1.40 0.46 2.31; O -2.36 1.42 0.87; O 2.86 -0.04 -0.38; O 0.96 -1.40 -2.53; Ga 1.52 2.34 -1.36; Zn -0.16 0.20 -3.15; Zn 0.62 2.66 1.65; O 1.53 1.17 -2.76; Ga 2.59 -0.70 -2.12", "H's_wavenumbers_cm⁻¹": [3478, 1183, 598], "trapped_electrons'_Kohn–Sham_level_eV": {"r²SCAN": -1.09, "HSE06": -1.88, "DD-PBE0": -3.06, "HISS": -2.6, "HSE06, relaxed": -1.88}, "formation_energy_eV": {"r²SCAN": 0.58, "HSE06": 0.35, "DD-PBE0": -0.12, "HISS": 0.19, "HSE06, relaxed": 0.32}, "of_which_the_images'_correction_in_r²SCAN_eV": 0.09, "to_add_for_a_free_energy_eV": {"for its H, against 0.05 bar of H₂": {"100 °C": 0.44}}}], "level_(+1/−1)_from_the_conduction_edge_eV": {"r²SCAN": 0.45, "HSE06": 0.2, "DD-PBE0": -0.32, "HISS": -0.1, "HSE06, relaxed": 0.19}, "that_level_with_each_form_at_−1_eV": {"searched as H⁻ on metal": {"r²SCAN": 0.73, "HSE06": 0.52, "DD-PBE0": -0.03, "HISS": 0.15, "HSE06, relaxed": 0.5}, "searched as a hydroxyl beside two trapped electrons": {"r²SCAN": 0.45, "HSE06": 0.2, "DD-PBE0": -0.32, "HISS": -0.1, "HSE06, relaxed": 0.19}}, "that_level_with_the_lower_forms_one_hop_away_eV": {"r²SCAN": 0.45, "HSE06": 0.2, "DD-PBE0": -0.32, "HISS": -0.1, "HSE06, relaxed": 0.19}, "stable_charge_at_the_conduction_edge,_before_any_hop": {"r²SCAN": "+1", "HSE06": "+1", "DD-PBE0": "−1", "HISS": "−1", "HSE06, relaxed": "+1"}, "those_methods_agree_on_it": false, "note_on_the_runs": "A run of rough relaxations has up to four, with the time of all and the steps of the longest.", "run_times": ["rough r²SCAN relaxations of a search, in our DFT code, 59 runs (174 to 175 atoms): 65 to 1,480 s each on 4 vCPUs (AMD EPYC, AMD EPYC 9755, Intel Xeon).", "relaxations with a learned potential, and not DFT, 2 runs (175 atoms): 8 s each on one shared H100.", "r²SCAN relaxation and single point, in our DFT code, 8 runs (174 to 175 atoms): 141 to 716 s each on 8 vCPUs (AMD EPYC, AMD EPYC 9755, Intel Xeon).", "single points in HSE06, DD-PBE0, HISS, with the search for lower states, in our DFT code, 4 runs (174 to 175 atoms): 38 to 74 s each on one H100.", "HSE06 relaxation and single point, in our DFT code, 4 runs (174 to 175 atoms): 21 to 38 s each on one H100.", "r²SCAN force constants by finite differences, in our DFT code, 3 runs (175 atoms): 391 to 834 s each on 8 vCPUs (AMD EPYC 9755, Intel Xeon).", "single points in HSE06, DD-PBE0, HISS, with the search for lower states, in our DFT code (175 atoms): 849 s on 16 vCPUs (AMD EPYC).", "HSE06 relaxation and single point, in our DFT code (175 atoms): 848 s on 16 vCPUs (AMD EPYC 9755).", "the molecule H₂ in each method, in our DFT code (2 atoms): 41 s on one H200.", "single points in r²SCAN, HSE06, DD-PBE0, HISS, with the search for lower states, in our DFT code (174 atoms): 127 s on one H100.", "single points in HSE06, with the search for lower states, in our DFT code (174 atoms): 49 s on one H100."]}